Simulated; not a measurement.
{"formula": "Cu2BeSnS4", "space_group": "I-42m", "property": "point defect", "of": {"defect": "F on S's site"}, "method": {"name": "HSE06 supercell at one k-point, with the atoms held where r²SCAN left them after a search in PBEsol, and corrected for its size", "program": "VASP 6.6.1, with our DFT code for the band gap and the permittivities, our DFT code for the step to the valence-band top, and pydefect 0.10.1 for the correction", "known_error": "Twenty donors' levels were 0.13 eV from measured ones on average, but the eight deeper than 0.1 eV were 0.3 off and the worst 1.2. Any check of this hybrid's levels against measurement, here or in the notes, used r²SCAN's step from the supercell's highest filled level to the valence-band top. None was repeated with the hybrid's own step, which is used here. That step is calculated in our DFT code, and is taken to be the same in VASP."}, "notes": ["Only the nearest neighbours are listed, so longer bonds may be left out.", "The remaining notes are on the crystal's structure and ground state.", "r²SCAN puts Cu's and Ag's filled d levels too high, so such a compound's gap is typically 0.6 to 1.1 eV too narrow, and can close."], "caution": "Some of these results are doubtful; see the notes after them.", "structure": {"cell": {"a": 5.23, "c": 10.712}, "sites": [["Cu", "4d", 0, 0.5, 0.25], ["Be", "2a", 0, 0, 0], ["Sn", "2b", 0, 0, 0.5], ["S", "8i", 0.2243, 0.2243, 0.1255]], "relaxed_in": "r²SCAN", "starting_structure": "a calculated one, made by putting other elements into a structure from the Materials Project or the Crystallography Open Database and relaxing it with the learned potential PET-OMat"}, "values": {"host_band_gap_eV": 1.16, "stable_charges": [0, -1], "further_charges_may_be_stable": true, "transition_levels": [{"charges": "0/-1", "above_valence_band_eV": null, "below_conduction_band_eV": null}]}, "ground_state": {"method": "r²SCAN", "program": "our DFT code", "energy_above_hull_meV_per_atom": 26, "magnetic_order": "none"}, "notes_on_the_results": {"notes": ["Charges from +1 to −1 were calculated, in a supercell of 48 atoms whose images lie 9.9 Å apart. There, at one mean-value k-point, away from Γ, VASP relaxed eleven defect structures with PBEsol, and then, with r²SCAN, the best at each charge that the defect held. A relaxation stops, often at its first step in the second functional, once it is predicted to gain under 4 meV more in the first or 8 meV in the second, and that gain is counted. One that runs out of steps may have up to 50 meV left. The size correction (after Kumagai and Oba) uses a static permittivity of 9.6 to 10.8 by axis, from our DFT code's perturbation theory with r²SCAN. That functional gives this crystal a direct gap of only 0.34 eV, so the permittivity is a rough one, from a coarse k-mesh that avoids the points of high symmetry.", "VASP then ran HSE06 on three of the defect's structures and on the perfect cell, with the atoms held. Those are the states that were stable in r²SCAN or might become so, and the hybrid hasn't tested any other charge. The valence-band top is the perfect cell's highest level, moved by HSE06's own step from its k-point to the true top, and the gap of 1.2 eV is HSE06's by our DFT code. These values leave out spin–orbit coupling, which hardly changes the ground state's gap. The step from the perfect cell's highest filled level to the valence-band top is 0.36 eV, by two HSE06 runs in our DFT code on r²SCAN's structures: the perfect supercell at its one k-point, and the crystal's own cell on a k-mesh. Having only one k-point shifts that level, usually downwards through the exact exchange, and counting the step from it cancels that error.", "A carrier that is widely spread in r²SCAN isn't shown to be localised in the hybrid. In so small a cell its exchange with itself and the size correction then make its level too deep, so that isn't settled. In our tests such acceptors came out 0.15 to 0.35 eV deeper than measured.", "A charge of +1 isn't counted, since its last carriers may belong to the host, and stay near the defect only in so small a cell. But it may be a real state of the defect.", "As the Fermi level rises through the gap, the defect's charge seems to go from +1 to 0, then −1. (+1/0) isn't settled, and came out 0.13 eV above the valence-band top and 1.02 eV below the conduction-band bottom. (0/−1) isn't settled, and came out 0.42 eV above the valence-band top and 0.74 eV below the conduction-band bottom.", "Counting from the valence-band top, the study from r²SCAN's energies, in the same gap, has (+1/−1) unsettled at 0.44 eV. Not all of that study's levels are settled.", "At a charge of +1, it has 1 Be at 1.56 Å and 1 Sn at 2.29 Å, where S had 1 Be at 2.13 Å, 2 Cu at 2.29 Å and 1 Sn at 2.44 Å (of which 2 Cu are now 3.29 Å away), and lies 0.7 Å off the site. At a charge of 0, with one unpaired electron and 44% of the atoms' spin on one Sn and one S, it has 1 Be at 1.50 Å and 1 Sn at 2.52 Å, where S had 1 Be at 2.13 Å, 2 Cu at 2.29 Å and 1 Sn at 2.44 Å (of which 2 Cu are now 3.11 Å away), and lies 0.7 Å off the site. At a charge of −1, it has 1 Be at 1.48 Å and 1 Sn at 2.60 Å, where S had 1 Be at 2.13 Å, 2 Cu at 2.29 Å and 1 Sn at 2.44 Å (of which 2 Cu are now 3.04 to 3.12 Å away), and lies 0.8 Å off the site."]}, "run_times": {"this_property": ["Our DFT code, HSE06 single point with band energies (8 atoms, 5×5×5 k-mesh, bands at 1 k-point): 39 s on 16 vCPUs (AMD EPYC).", "Our DFT code, r²SCAN single point with band energies (8 atoms, 147 k-points, bands at 4 k-points): 9 s on 4 vCPUs (AMD EPYC).", "Our DFT code, r²SCAN DFPT permittivity and Born charges with their ground state (8 atoms, 75 k-points): 4.8 min on 4 vCPUs (AMD EPYC).", "Our DFT code, r²SCAN DFPT Γ-point phonons with their ground state (8 atoms, 75 k-points): 15 min on 4 vCPUs (AMD EPYC).", "pydefect, finite-size charge corrections, 17 runs: 2 to 3 s each on 4 vCPUs (AMD EPYC), summing to 35 s.", "Our DFT code, HSE06 single point of the perfect supercell for the step to the valence-band top (48 atoms, 1 k-point): 22 s on 16 vCPUs (Intel Xeon).", "Our DFT code, HSE06 single point with band edges for the step to the valence-band top (8 atoms, 180 k-points): 10 s on 16 vCPUs (Intel Xeon).", "Its runs, timed or not, include those on the perfect crystal, and the semilocal search for the defect's structures."]}}